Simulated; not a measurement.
{"series": "A molecule breaks one of a surface atom's bonds (the proton's relay: none; the surface: Si₀.₅Ge₀.₅(100)-(2×1), with one Cl on each dimer atom; the site: 4; the bond: to *GeCl (a dimer bond); the atom's end groups: Cl; the atom's bonds to the solid: 3)", "what_changes": "the etchant", "about": "These values are gathered from the members' own records, and the series may have further members that aren't given here. A pair of members is compared in the methods that have both. The methods disagree on it if two put it in opposite orders, each by more than any stated margin, and it's otherwise too close to tell if one is within that margin. Signs are counted likewise. A percentage is null where the mean size is within the margin. Agreement between methods doesn't show that they're right.", "quantities": [{"quantity": "the adsorption energy, in eV", "methods_and_checks": [{"for": ["Cl₂"], "about": "Plane-wave PAW DFT on slabs in VASP 6.6.1, with no zero-point terms. A learned potential proposed the structures, r²SCAN+rVV10 converged them, and any other method is a single point on those. Where 17 saddles from the same search were set against experiments, mostly for small molecules on silicon and metals, r²SCAN+rVV10's energy from the gas was off by 0.38 eV on average (70% of their mean size), and too low in 16. Against seven measured activation energies of eliminations from silanes, halodisilanes and germanes in the gas, r²SCAN+rVV10 with zero-point terms was off by 0.18 eV on average (8%), and missed our mark on the changes between like reactions (0.28 eV off, or about 100% of their mean size). On those molecules ωB97M-V (7%) and CCSD(T) (5%) met our marks. The highest step of one atom's removal didn't predict the measured activation energies of eight whole etches of Si and SiO₂, and missed our mark. Three of those, all by halogens or their atoms, had a stage for which no path to a stable product was found, and the other five were off by 0.8 eV on average (about 80%). These checks, and any counts of repeated searches, are from calculations in our DFT code, another code. The quickest 26 of 28 steps that were searched afresh in both codes had the same sort of outcome, though in one a search found only a part of the path. Their r²SCAN+rVV10 barriers and other energies differed by a mean 0.018 eV (under 2%), and by at most 0.05 eV but for two reaction energies (0.13 and 0.28 eV), whose searches probably found different products. The other 2 weren't compared. RPBE has no dispersion term, so can put a state that dispersion binds, as it does a large adsorbed molecule, far too high. The methods' agreement is therefore also counted without it."}, {"for": ["HCl"], "about": "Plane-wave PAW DFT on slabs in VASP 6.6.1, with no zero-point terms. A learned potential proposed the structures, r²SCAN+rVV10 converged them, and any other method is a single point on those. Where 17 saddles from the same search were set against experiments, mostly for small molecules on silicon and metals, r²SCAN+rVV10's energy from the gas was off by 0.38 eV on average (70% of their mean size), and too low in 16. Against seven measured activation energies of eliminations from silanes, halodisilanes and germanes in the gas, r²SCAN+rVV10 with zero-point terms was off by 0.18 eV on average (8%), and missed our mark on the changes between like reactions (0.28 eV off, or about 100% of their mean size). On those molecules ωB97M-V (7%) and CCSD(T) (5%) met our marks. The highest step of one atom's removal didn't predict the measured activation energies of eight whole etches of Si and SiO₂, and missed our mark. Three of those, all by halogens or their atoms, had a stage for which no path to a stable product was found, and the other five were off by 0.8 eV on average (about 80%). These checks, and any counts of repeated searches, are from calculations in our DFT code, another code. The quickest 26 of 28 steps that were searched afresh in both codes had the same sort of outcome, though in one a search found only a part of the path. Their r²SCAN+rVV10 barriers and other energies differed by a mean 0.018 eV (under 2%), and by at most 0.05 eV but for two reaction energies (0.13 and 0.28 eV), whose searches probably found different products. The other 2 weren't compared. RPBE has no dispersion term, so can put a state that dispersion binds, as it does a large adsorbed molecule, far too high. The methods' agreement is therefore also counted without it. A value “on a cluster” is a hybrid's on the slab, corrected to the named method on a cluster that is cut from it, and so isn't independent of that hybrid's."}], "members": [{"member": "Cl₂", "note": "Its own record lists a doubt. A search for the etchant's first reaction there has a record of its own.", "r²SCAN+rVV10": -0.21, "HSE06-D3(BJ)": -0.21, "rev-vdW-DF2": -0.21, "RPBE": 0.11}, {"member": "HCl", "note": "Its own record lists a doubt.", "r²SCAN+rVV10": -0.17, "HSE06-D3(BJ)": -0.18, "rev-vdW-DF2": -0.16, "RPBE": 0.04, "ωB97M-V on a cluster": -0.16}], "agreement": {"margin": 0.03, "all methods but RPBE and ωB97M-V on a cluster": {"on_each_member's_sign": {"agree": 2, "disagree": 0}, "on_each_pair's_order": {"agree": 0, "disagree": 0, "too_close_to_tell": 1}}, "all methods": {"on_each_member's_sign": {"agree": 0, "disagree": 2}, "on_each_pair's_order": {"agree": 0, "disagree": 1}}, "HSE06-D3(BJ) against r²SCAN+rVV10": {"on_each_member's_sign": {"agree": 2, "disagree": 0}, "on_each_pair's_order": {"agree": 0, "disagree": 0, "too_close_to_tell": 1}, "mean_difference": -0.005, "mean_absolute_difference_as_percent_of_the_mean_size": 2.6, "mean_absolute_difference_in_changes_between_members_as_percent_of_their_mean_size": 25.0}, "rev-vdW-DF2 against r²SCAN+rVV10": {"on_each_member's_sign": {"agree": 2, "disagree": 0}, "on_each_pair's_order": {"agree": 1, "disagree": 0}, "mean_difference": 0.005, "mean_absolute_difference_as_percent_of_the_mean_size": 2.6, "mean_absolute_difference_in_changes_between_members_as_percent_of_their_mean_size": 25.0}, "RPBE against r²SCAN+rVV10": {"on_each_member's_sign": {"agree": 0, "disagree": 2}, "on_each_pair's_order": {"agree": 0, "disagree": 1}, "mean_difference": 0.265, "mean_absolute_difference_as_percent_of_the_mean_size": 139.5, "mean_absolute_difference_in_changes_between_members_as_percent_of_their_mean_size": 275.0}}}, {"quantity": "the reaction energy, in eV", "methods_and_checks": [{"for": ["Cl₂"], "about": "Plane-wave PAW DFT on slabs in VASP 6.6.1, with no zero-point terms. A learned potential proposed the structures, r²SCAN+rVV10 converged them, and any other method is a single point on those. Where 17 saddles from the same search were set against experiments, mostly for small molecules on silicon and metals, r²SCAN+rVV10's energy from the gas was off by 0.38 eV on average (70% of their mean size), and too low in 16. Against seven measured activation energies of eliminations from silanes, halodisilanes and germanes in the gas, r²SCAN+rVV10 with zero-point terms was off by 0.18 eV on average (8%), and missed our mark on the changes between like reactions (0.28 eV off, or about 100% of their mean size). On those molecules ωB97M-V (7%) and CCSD(T) (5%) met our marks. The highest step of one atom's removal didn't predict the measured activation energies of eight whole etches of Si and SiO₂, and missed our mark. Three of those, all by halogens or their atoms, had a stage for which no path to a stable product was found, and the other five were off by 0.8 eV on average (about 80%). These checks, and any counts of repeated searches, are from calculations in our DFT code, another code. The quickest 26 of 28 steps that were searched afresh in both codes had the same sort of outcome, though in one a search found only a part of the path. Their r²SCAN+rVV10 barriers and other energies differed by a mean 0.018 eV (under 2%), and by at most 0.05 eV but for two reaction energies (0.13 and 0.28 eV), whose searches probably found different products. The other 2 weren't compared. RPBE has no dispersion term, so can put a state that dispersion binds, as it does a large adsorbed molecule, far too high. The methods' agreement is therefore also counted without it."}, {"for": ["HCl"], "about": "Plane-wave PAW DFT on slabs in VASP 6.6.1, with no zero-point terms. A learned potential proposed the structures, r²SCAN+rVV10 converged them, and any other method is a single point on those. Where 17 saddles from the same search were set against experiments, mostly for small molecules on silicon and metals, r²SCAN+rVV10's energy from the gas was off by 0.38 eV on average (70% of their mean size), and too low in 16. Against seven measured activation energies of eliminations from silanes, halodisilanes and germanes in the gas, r²SCAN+rVV10 with zero-point terms was off by 0.18 eV on average (8%), and missed our mark on the changes between like reactions (0.28 eV off, or about 100% of their mean size). On those molecules ωB97M-V (7%) and CCSD(T) (5%) met our marks. The highest step of one atom's removal didn't predict the measured activation energies of eight whole etches of Si and SiO₂, and missed our mark. Three of those, all by halogens or their atoms, had a stage for which no path to a stable product was found, and the other five were off by 0.8 eV on average (about 80%). These checks, and any counts of repeated searches, are from calculations in our DFT code, another code. The quickest 26 of 28 steps that were searched afresh in both codes had the same sort of outcome, though in one a search found only a part of the path. Their r²SCAN+rVV10 barriers and other energies differed by a mean 0.018 eV (under 2%), and by at most 0.05 eV but for two reaction energies (0.13 and 0.28 eV), whose searches probably found different products. The other 2 weren't compared. RPBE has no dispersion term, so can put a state that dispersion binds, as it does a large adsorbed molecule, far too high. The methods' agreement is therefore also counted without it. A value “on a cluster” is a hybrid's on the slab, corrected to the named method on a cluster that is cut from it, and so isn't independent of that hybrid's."}], "members": [{"member": "Cl₂", "note": "Its own record lists a doubt. A search for the etchant's first reaction there has a record of its own.", "r²SCAN+rVV10": -1.7, "HSE06-D3(BJ)": -1.57, "rev-vdW-DF2": -1.6, "RPBE": -0.08}, {"member": "HCl", "note": "Its own record lists a doubt. It's to the lowest product found. The path's own is -0.13 eV in r²SCAN+rVV10. ", "r²SCAN+rVV10": -0.38, "HSE06-D3(BJ)": -0.36, "rev-vdW-DF2": -0.3, "RPBE": 0.62}], "agreement": {"margin": 0.03, "all methods but RPBE": {"on_each_member's_sign": {"agree": 2, "disagree": 0}, "on_each_pair's_order": {"agree": 1, "disagree": 0}}, "all methods": {"on_each_member's_sign": {"agree": 1, "disagree": 1}, "on_each_pair's_order": {"agree": 1, "disagree": 0}}, "HSE06-D3(BJ) against r²SCAN+rVV10": {"on_each_member's_sign": {"agree": 2, "disagree": 0}, "on_each_pair's_order": {"agree": 1, "disagree": 0}, "mean_difference": 0.075, "mean_absolute_difference_as_percent_of_the_mean_size": 7.2, "mean_absolute_difference_in_changes_between_members_as_percent_of_their_mean_size": 8.3}, "rev-vdW-DF2 against r²SCAN+rVV10": {"on_each_member's_sign": {"agree": 2, "disagree": 0}, "on_each_pair's_order": {"agree": 1, "disagree": 0}, "mean_difference": 0.09, "mean_absolute_difference_as_percent_of_the_mean_size": 8.7, "mean_absolute_difference_in_changes_between_members_as_percent_of_their_mean_size": 1.5}, "RPBE against r²SCAN+rVV10": {"on_each_member's_sign": {"agree": 1, "disagree": 1}, "on_each_pair's_order": {"agree": 1, "disagree": 0}, "mean_difference": 1.31, "mean_absolute_difference_as_percent_of_the_mean_size": 126.0, "mean_absolute_difference_in_changes_between_members_as_percent_of_their_mean_size": 47.0}}}]}